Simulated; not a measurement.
{"formula": "SrAl2", "space_group": "Imma", "property": "Seebeck coefficient against doping and temperature", "of": {"carriers": "holes"}, "method": {"name": "Boltzmann equation at a constant relaxation time, on r²SCAN's bands with spin–orbit coupling", "program": "Our DFT code and BoltzTraP2 26.3.1", "known_error": "In our tests on six undoped semimetals at 300 K, it had the wrong sign in four, and missed the measured coefficients by 9 to 177 μV/K. In later tests with our DFT code on ScAs and WSi₂, whose bands overlap by over 1 eV, it had the right signs, and missed their small coefficients by up to 7 μV/K. Our only test on a doped crystal whose bands overlap by over 0.1 eV in r²SCAN was Cu₃SbSe₄, which is really a semiconductor, and there it missed measured coefficients by up to 340 μV/K."}, "notes": ["Each mass is that of one parabolic band with as many holes and the same conductivity or Seebeck coefficient. Those are of the holes alone, and count the undoped crystal's own among them.", "The values without an axis are for grains of all orientations side by side.", "While one sign of carrier conducts, the coefficient depends on how the relaxation time changes with energy, and not on its length. The second set of values has scattering in proportion to the density of states, which in doped crystals missed measurements by more, nearly always falling short, and sometimes had the wrong sign. Among undoped semimetals it had the measured sign in CoSi, NbP, NbAs, TaAs and ScAs, but on r²SCAN's bands not in Fe₂VAl.", "Doping only moves the Fermi level in the static crystal's bands, which is crude at 10²¹ per cm³. Phonon drag and polarons are left out, and whether the crystal can be so doped or so heated isn't calculated."], "caution": "Some of these results are doubtful; see the notes after them.", "structure": {"cell": {"a": 4.805, "b": 7.934, "c": 7.906}, "sites": [["Sr", "4e", 0, 0.25, 0.0509], ["Al", "8h", 0, 0.0691, 0.6609]], "relaxed_in": "r²SCAN", "starting_structure": "a calculated one from the Materials Project"}, "values": {"seebeck_coefficient_microvolt_per_K": null}, "ground_state": {"method": "r²SCAN", "program": "our DFT code", "energy_above_hull_meV_per_atom": 0, "magnetic_order": "none"}, "notes_on_the_results": {"notes": ["The interpolation puts a band edge 66 meV beyond every calculated level, which is more than our check allows. So the figures are only a guide, and aren't counted as this crystal's values.", "The undoped crystal's own electrons and holes change the coefficient by 10 μV/K or more up to 10²⁰ per cm³ at 300 K, up to 10²¹ at 600 K and up to 10²¹ at 900 K, and the second set's often at heavier doping and lower temperature too. Those values, of which some even have their sign reversed, hang on the overlap, and on giving electrons and holes the same relaxation time. r²SCAN can close a real gap.", "The bands have an overlap of 0.94 eV, against an overlap of 0.94 eV without spin–orbit coupling. A narrow gap or an overlap can change much with the method, and these results with it.", "Within 0.3 eV of their top, the valence bands have maxima at the zone-boundary point k = (0, 1, 0) (one valley), at the zone-boundary point k = (0, 1, 0) (one valley, 0.15 eV lower) and at a point near k = (0.19, 0.89, 0.01) (4 valleys, 0.28 eV lower). Here k is in the reciprocal axes of the conventional cell. Valleys with a barrier of under 15 meV between them count as one.", "BoltzTraP2 interpolated the bands from 813 k-points that symmetry leaves distinct, and misses further points in and around the overlap by about 6 meV.", "If the real crystal has a gap, even HSE06 may leave it too narrow or closed, since the structure was relaxed without one, which can move the bonds that set it.", "The undoped values hang on the overlap, and the coefficient above all on the assumption that electrons and holes have the same relaxation time. At 300, 600 and 900 K the two sets disagree even in its sign, so the bands alone don't settle it.", "The highest power factor is sought among the dopings of 10¹⁷ to 10²¹ per cm³ that give the coefficient the carriers' own sign, and leave the Fermi level within 0.5 eV of the overlap. At 300, 600 and 900 K it is still rising at one of those limits. At 300, 600 and 900 K its coefficient is under 100 μV/K in size, so the carriers' own conduction of heat would leave a poor thermoelectric.", "The remaining notes are on the crystal's structure and ground state.", "Only estimates put some other structures of this formula higher, so one may still be lower. They rest partly on a stored DFT result in VASP's r²SCAN, shifted by a fit to the scale of our DFT code's r²SCAN, and partly on a structure that a learned potential relaxed, and DFT didn't."]}, "run_times": {"this_property": ["Our DFT code, r²SCAN+SOC single point with band energies, 4 runs (6 atoms, 360 k-points): from 10 s (bands at 51 k-points) to 21 s (bands at 258 k-points) on 16 vCPUs (AMD EPYC), summing to 70 s.", "BoltzTraP2, band interpolation and Boltzmann transport (6 atoms, 8 bands, 813 irreducible k-points): 29 s on 4 vCPUs (AMD EPYC).", "BoltzTraP2, band interpolation and search for valleys (6 atoms, 8 bands, 813 irreducible k-points): 20 s on 4 vCPUs (Intel Xeon).", "Together these used 22 vCPU-minutes."]}}